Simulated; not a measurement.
{"formula": "LaCeCu2O2S2", "space_group": "P4mm", "property": "magnetic ground state among collinear orders", "method": {"name": "r²SCAN", "program": "dft", "known_error": "On compounds of Ce, Yb and the actinides in our tests, it told rightly whether a magnet has a net moment or is an antiferromagnet in 29 of 41, and gave moments to 30 of 43 that have no magnetic order. Its competing phases and elements may have used any of our builds. Put on one zero, their energies agreed within 0.13 meV per atom in nine of ten, but about one magnetic run in fifty ended in another state."}, "notes": ["The moments are spins alone, and a site's is that within a sphere whose radius is about 0.4 of its atom's shortest bond.", "r²SCAN leaves the 4f electron of trivalent Ce at the Fermi level, which can make an insulator a metal. A partly filled 4f shell has several states in r²SCAN, and a calculation can end in one that is up to 0.1 eV per atom above the lowest.", "Beside the open 4f shell of trivalent Ce, Eu or Yb, the gap in r²SCAN usually opens at the 4f levels, and was 4 to 8 times too narrow in our tests on five oxides.", "The moment on Ce is the spin alone, without the orbital moment, which opposes the spin and is usually larger."], "caution": "Some of these results are doubtful; see the notes after them.", "structure": {"cell": {"a": 3.959, "c": 8.508}, "sites": [["La", "1a", 0, 0, 0], ["Ce", "1b", 0.5, 0.5, 0.2963], ["Cu", "2c", 0.5, 0, 0.6462], ["O", "2c", 0.5, 0, 0.1512], ["S", "1a", 0, 0, 0.4883], ["S", "1b", 0.5, 0.5, 0.8084]], "relaxed_in": "r²SCAN", "starting_structure": "a calculated one from the Open Quantum Materials Database"}, "values": {"magnetic_order": "ferromagnetic", "kind_of_order_is_decided_in_this_method": false, "net_moment_μB_per_formula_unit": 1.0, "magnetisation_T": 0.087, "site_moments_μB": {"Ce": 0.91}, "list_of_orders": [{"order": "spins opposed in half of the Ce–Ce pairs at 3.96 Å and half at 8.51 Å", "energy_meV_per_magnetic_atom": -0.6}, {"order": "spins opposed in half of the Ce–Ce pairs at 3.96 Å and all at 8.51 Å", "energy_meV_per_magnetic_atom": -0.1}, {"order": "spins opposed in half of the Ce–Ce pairs at 3.96 Å and none at 8.51 Å", "energy_meV_per_magnetic_atom": -0.1}, {"order": "parallel spins", "energy_meV_per_magnetic_atom": 0}, {"order": "spins opposed in all of the Ce–Ce pairs at 3.96 Å and all at 8.51 Å", "energy_meV_per_magnetic_atom": 1.2}]}, "ground_state": {"method": "r²SCAN", "program": "dft", "energy_above_hull_meV_per_atom": null}, "notes_on_the_results": {"notes": ["By their coarse meshes of k-points, the list's energies can be several meV off.", "The magnetic order is undecided, since the lowest states are too close to rank with confidence. One of them has opposed spins and no net moment, and the values are for another.", "This is the lowest state found from ten collinear starts. The list's distances and energies, per Ce, are from rougher runs with fewer k-points, on the structure relaxed from parallel spins. With the full k-points, and relaxed only where that promised a gain, the best other state (spins opposed in half of the pairs at 3.96 Å and all at 8.51 Å) lies 0.3 meV per Ce higher. The gap depends on the order: in r²SCAN and on the same k-points, another state, with opposed spins and no net moment, has a gap that is 0.17 eV wider. The list leaves out further states, from +0.1 up.", "An order of the f orbitals shifts atoms by up to 0.02 Å, which is averaged out in the structure that is given. Before that averaging, Ce has 4 O (1 at 2.31, 2 at 2.34 and 1 at 2.35 Å).", "The f electrons can settle in several states here, and a plain start needn't reach the lowest. So after a first relaxation and search of the magnetic orders, the DFT code searched for it, on coarse settings and with no symmetry imposed. The r²SCAN structure and order were then found again, starting from that search's orbitals, which may have less symmetry than the structure that is given. A lower state may still exist, as in a larger cell. The starts and orders that this record tells of are the second search's. Each search of the orbitals was also tried with a negligible U, of 10⁻⁶ eV, which can change where it ends. The crystal isn't compared with competing phases, since their orbitals weren't searched in that way."]}}